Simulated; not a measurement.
{"formula": "BaAu4In2Al", "space_group": "R-3m", "property": "electric field gradients and quadrupole couplings", "method": {"name": "r²SCAN", "program": "dft", "known_error": "These runs use's own PAW data, which differ from the ground state's."}, "notes": ["The gradients are for atoms at rest. Vzz is the tensor's principal value of largest size. A coupling is the size of eQVzz/h, for the isotope's tabulated quadrupole moment Q (Stone, IAEA, INDC(NDS)-0833, 2021). A site's number counts its element's sites in the structure's order.", "Spin–orbit coupling is left out, which can move the gradients at and beside Au and In. In our tests it moved some heavy elements' by next to nothing, and Bi's in Bi₂Se₃ by over half."], "caution": "Some of these results are doubtful; see the notes after them.", "values": {"sites": {"Ba": {"Vzz_1e21_V_per_m2": -2.86, "asymmetry": 0.0, "isotope": "137Ba", "quadrupole_coupling_size_MHz": 16.3, "highest_NQR_line_MHz": 8.15}, "Au1": {"Vzz_1e21_V_per_m2": 5.91, "asymmetry": 0.0, "Vzz_axis": "along c (towards a neighbouring In)", "isotope": "197Au", "quadrupole_coupling_size_MHz": 78.1, "highest_NQR_line_MHz": 39.1}, "Au2": {"Vzz_1e21_V_per_m2": 9.97, "asymmetry": 0.0, "Vzz_axis": "along c (towards a neighbouring Al)", "isotope": "197Au", "quadrupole_coupling_size_MHz": 132, "highest_NQR_line_MHz": 65.9}, "In": {"Vzz_1e21_V_per_m2": 5.31, "asymmetry": 0.0, "isotope": "115In", "quadrupole_coupling_size_MHz": 99.2, "highest_NQR_line_MHz": 16.5}, "Al": {"Vzz_1e21_V_per_m2": 0.5, "asymmetry": 0.0, "isotope": "27Al", "quadrupole_coupling_size_MHz": 1.77, "highest_NQR_line_MHz": 0.532}}}, "structure": {"cell": {"a": 4.65, "c": 29.615}, "sites": [["Ba", "3a", 0, 0, 0], ["Au", "6c", 0, 0, 0.146], ["Au", "6c", 0, 0, 0.4089], ["In", "6c", 0, 0, 0.2441], ["Al", "3b", 0, 0, 0.5]], "relaxed_in": "r²SCAN", "starting_structure": "a calculated one from the Alexandria database"}, "ground_state": {"method": "r²SCAN", "program": "dft", "energy_above_hull_meV_per_atom": 115, "magnetic_order": "none"}, "notes_on_the_results": {"notes": ["By Löwdin's projections in the DFT code, Au1's d orbitals hold 9.65 electrons, and dxy + dx²−y² − (dxz + dyz)/2 − dz² is −0.04, with z along the axis of Vzz; Au2's d orbitals hold 9.66 electrons, and dxy + dx²−y² − (dxz + dyz)/2 − dz² is 0.00, with z along the axis of Vzz. These counts move charge from anions to cations, so they compare only between sites with like neighbours, and to about 0.03 electron. A positive imbalance makes Vzz more positive, but uneven p orbitals, which aren't counted, often outweigh it.", "The gradient at Au1 and Au2 is less sure than the known error says. Those of linear gold(I) were 11 to 38% too small, and those of square-planar gold(III) up to 1.9 mm/s off, most of all where the measured one is near zero.", "At Ba, In and Al, a coarser mesh of k-points may change the gradient by up to a quarter, or by 0.04 × 10²¹ V/m² where it is small."]}, "run_times": {"this_property": ["r²SCAN single point with electric field gradients (8 atoms, 2,700 k-points): 2.0 min on 4 vCPUs (Intel Xeon).", "r²SCAN single point with electric field gradients on a coarser k-mesh as a check (8 atoms, 1,323 k-points): 33 s on 4 vCPUs (Intel Xeon).", "r²SCAN single point (8 atoms, 578 k-points): 54 s on 4 vCPUs (Intel Xeon).", "Together these used 14 vCPU-minutes."]}}